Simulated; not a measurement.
{"formula": "V4Zn2CN", "space_group": "P-3m1", "property": "Bader charges", "method": {"name": "r²SCAN, with Bader's analysis of the density", "program": "our DFT code", "known_error": "In our tests on over 100 crystals, our DFT code's and VASP's mean charges of an element differed by 0.01 e in the median, and by about 0.3 e at most, in perchlorates, where our DFT code's match a calculation with all the electrons."}, "notes": ["A Bader charge is not an oxidation state: in a salt it's usually smaller, and in an alloy it also counts how the atoms share the space.", "Our own script averages the atoms' charges, and gives any maximum of the density on a bond between two like atoms of a non-metal or metalloid to those atoms.", "Electrons between the atoms, as in an electride, count as an atom's unless the density has a maximum there."], "caution": "The crystal's structure or ground state is in some doubt; see the notes after the results.", "structure": {"cell": {"a": 2.887, "c": 12.966}, "sites": [["V", "2d", "1/3", "2/3", 0.0847], ["V", "2d", "1/3", "2/3", 0.4169], ["Zn", "2d", "1/3", "2/3", 0.7487], ["C", "1a", 0, 0, 0], ["N", "1b", 0, 0, 0.5]], "relaxed_in": "r²SCAN", "starting_structure": "a calculated one from the Open Quantum Materials Database"}, "values": {"mean_charges_e": {"V": 1.17, "Zn": -0.56, "C": -1.82, "N": -1.76}, "mean_basin_volumes_Å3": {"V": 9.9, "Zn": 17.0, "C": 10.4, "N": 9.6}}, "ground_state": {"method": "r²SCAN", "program": "our DFT code", "energy_above_hull_meV_per_atom": 55, "magnetic_order": "antiferromagnetic"}, "notes_on_the_results": {"notes": ["The remaining notes are on the crystal's structure and ground state.", "DFT often gives a metal weak moments that the real one lacks, so this one's may not be real."]}, "run_times": {"this_property": ["Our DFT code, r²SCAN single point with Bader charges (16 atoms, 486 k-points, spin-polarised): 64 s on 16 vCPUs (AMD EPYC)."]}}